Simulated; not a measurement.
{"formula": "YPt2In", "space_group": "P6_3/mmc", "property": "plasma frequency and Fermi velocity", "method": {"name": "r²SCAN", "program": "The DFT code and BoltzTraP2 26.3.1", "known_error": "In our tests on 28 metals, its plasma frequencies missed the measured ones by 13% in the median and were mostly too high, most of all in the magnets Fe and FeSn, at 1.7 and 2.6 times the measured."}, "notes": ["BoltzTraP2 interpolated the bands from 264 irreducible k-points. The sums over the Fermi surface are at 300 K, without spin–orbit coupling. The plasma frequency is Drude's, unscreened. All electrons are taken to have one mean free path λ, which isn't calculated. Correlations that make electrons heavier are left out."], "values": {"plasma_frequency_eV": 4.81, "rms_fermi_velocity_1e5_m_per_s": 5.56, "resistivity_times_mean_free_path_1e-16_ohm_m2": 13.4, "lowest_plasma_frequency_eV": 4.29, "highest_plasma_frequency_eV": 5.05, "resistivity_times_mean_free_path_along_best_axis_1e-16_ohm_m2": 12.2, "resistivity_times_mean_free_path_along_worst_axis_1e-16_ohm_m2": 16.8}, "structure": {"cell": {"a": 4.548, "c": 9.013}, "sites": [["Y", "2c", "1/3", "2/3", 0.25], ["Pt", "4f", "1/3", "2/3", 0.591], ["In", "2a", 0, 0, 0]], "relaxed_in": "r²SCAN", "starting_structure": "a calculated one from the Materials Project"}, "ground_state": {"method": "r²SCAN", "program": "dft", "energy_above_hull_meV_per_atom": 0, "magnetic_order": "none"}, "notes_on_the_results": {"notes": ["The plasma frequency is 5.05 eV in the ab plane and 4.29 along c, with a root mean square of 4.81.", "The resistivity times λ is 12.2 × 10⁻¹⁶ Ω m² in the ab plane and 16.8 along c, with a harmonic mean of 13.4."]}, "run_times": {"this_property": ["r²SCAN single point with band energies, 2 runs (8 atoms, 405 k-points): 10 s (bands at 42 k-points) and 18 s (bands at 135 k-points) on 4 vCPUs (AMD EPYC).", "r²SCAN single point with band energies, 3 runs (8 atoms, 405 k-points): from 7 s to 12 s (both of those: bands at 320 k-points) on 16 vCPUs (AMD EPYC), summing to 30 s.", "BoltzTraP2, band interpolation and Boltzmann transport, 3 runs (8 atoms, 5 bands): from 6 s (42 irreducible k-points) to 8 s (135 irreducible k-points) on 4 vCPUs (Intel Xeon), summing to 21 s.", "Together these used 11 vCPU-minutes."]}}